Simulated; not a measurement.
{"formula": "K3Nb3O6(BO3)2", "space_group": "P-62m", "property": "effective masses", "method": {"name": "r²SCAN without spin–orbit coupling or phonons, as the bare bands' conductivity masses, averaged over each edge's carriers at 300 K", "program": "The DFT code and BoltzTraP2 26.3.1", "known_error": "We have no test on bands as narrow as its holes', whose masses depend strongly on the functional, and whose real carriers often hop as small polarons, while in our tests the electrons' masses of 12 semiconductors were 8% off HSE06's."}, "notes": ["A carrier's mass is the harmonic mean over directions.", "The distance to the next band is the least at one k-point, among the states within 0.1 eV of the edge.", "The remaining notes are on the crystal's structure and ground state.", "A measured crystal that otherwise matches it is reported with a distortion to a lower symmetry, which the calculated one lacks.", "The gap in r²SCAN is typically 20 to 30% too narrow, by our tests."], "values": {"electron_mass_mₑ": 0.63, "electron_masses_by_direction_mₑ": {"in the ab plane": 0.92, "along c": 0.39}, "electron_density_of_states_mass_mₑ": 0.66, "effective_density_of_conduction_states_at_300_K_per_cm3": 1.3e+19, "conduction_bottom_at": "Γ", "distance_to_the_next_conduction_band_eV": 0.41, "hole_mass_mₑ": 5.8, "hole_masses_by_direction_mₑ": {"in the ab plane": 8.4, "along c": 3.5}, "hole_density_of_states_mass_mₑ": 14, "effective_density_of_valence_states_at_300_K_per_cm3": 1.2e+21, "valence_top_at": "A", "distance_to_the_next_valence_band_eV": 0.0}, "structure": {"cell": {"a": 8.826, "c": 3.9}, "sites": [["K", "3f", 0.4048, 0, 0], ["Nb", "3g", 0.7539, 0, 0.5], ["B", "2d", "1/3", "2/3", 0.5], ["O", "3f", 0.736, 0, 0], ["O", "3g", 0.1786, 0, 0.5], ["O", "6k", 0.1891, 0.6861, 0.5]], "relaxed_in": "r²SCAN", "starting_structure": "a calculated one from the Materials Project"}, "ground_state": {"method": "r²SCAN", "program": "dft", "energy_above_hull_meV_per_atom": 0, "magnetic_order": "none"}, "notes_on_the_results": {"notes": ["Two bands meet at the valence top."]}, "run_times": {"this_property": ["r²SCAN single point with band energies, 2 runs (20 atoms, 54 k-points): 12 s (bands at 1 k-point) and 27 s (bands at 30 k-points) on 4 vCPUs (AMD EPYC).", "r²SCAN single point with band energies, 4 runs (20 atoms, 54 k-points): from 15 s (bands at 155 k-points) to 69 s (bands at 320 k-points) on 16 vCPUs, summing to 2.1 min.", "BoltzTraP2, band interpolation and Boltzmann transport (20 atoms, 8 bands, 315 irreducible k-points): 6 s on 4 vCPUs (Intel Xeon).", "Together these used 36 vCPU-minutes."]}}